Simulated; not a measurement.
{"series": "Core levels of the products of the adsorption of chlorinating gases on bare Si(100), with buckled dimers (p(2×2))", "what_changes": "the gas", "about": "These values are gathered from the members' own records, and the series may have further members that aren't given here. A pair of members is compared in the methods that have both. The methods disagree on it if two put it in opposite orders, each by more than any stated margin, and it's otherwise too close to tell if one is within that margin. Signs are counted likewise. A percentage is null where the mean size is within the margin. Agreement between methods doesn't show that they're right.", "quantities": [{"quantity": "Cl 2p3/2 binding energy from the clean face's vacuum level, in eV", "methods_and_checks": ["Plane-wave PAW DFT in VASP 6.6.1, as the difference of total energies with and without a core hole, corrected on a surface for the hole's periodic images. Each functional takes the same structure, which r²SCAN+rVV10 in our DFT code relaxed, mostly from a learned potential's proposal. Each element's binding energies are tied to one measured line, so the functionals' agreement on their size shows little, and it's their changes between members that test them. The runs have a frozen core, and on our test molecules r²SCAN's 2p shifts of Al, Si, P and S were on average 6 to 7% larger than all-electron PySCF's, by up to 0.6 eV, and some metals' were off by as large a share or more. A small shift whose initial- and final-state parts nearly cancel can be off by a larger one. A member with unlike atoms of an element gives the sort that its note names. Unless the quantity names an element, that atom can be of another element from one member to the next, as the one that binds comes first. Outside metals each face has its own zero, its vacuum level, so a change of binding energy between faces includes that of their potentials, and spectra wouldn't show it as it stands. Members can differ in their site and coverage, and their own records have the known errors."], "members": [{"member": "HCl", "note": "2p3/2 of Cl, bonded to Si of the surface", "r²SCAN": 204.01, "HSE06": 203.95, "PBEsol": 203.96}, {"member": "Cl2", "note": "2p3/2 of Cl, bonded to Si of the surface", "r²SCAN": 203.97, "HSE06": 203.91, "PBEsol": 203.92}, {"member": "BCl3", "note": "2p3/2 of Cl, bonded to Si of the surface; its sort is unchecked against measurements", "r²SCAN": 204.02, "HSE06": 203.96, "PBEsol": 203.96}, {"member": "SOCl2", "note": "2p3/2 of Cl, bonded to Si of the surface; its sort is unchecked against measurements", "r²SCAN": 203.94, "HSE06": 203.87, "PBEsol": 203.88}], "agreement": {"margin": 0.1, "all methods": {"on_each_member's_sign": {"agree": 4, "disagree": 0}, "on_each_pair's_order": {"agree": 0, "disagree": 0, "too_close_to_tell": 6}}, "HSE06 against r²SCAN": {"on_each_member's_sign": {"agree": 4, "disagree": 0}, "on_each_pair's_order": {"agree": 0, "disagree": 0, "too_close_to_tell": 6}, "mean_difference": -0.0625, "mean_absolute_difference_as_percent_of_the_mean_size": 0.0, "mean_absolute_difference_in_changes_between_members_as_percent_of_their_mean_size": null}, "PBEsol against r²SCAN": {"on_each_member's_sign": {"agree": 4, "disagree": 0}, "on_each_pair's_order": {"agree": 0, "disagree": 0, "too_close_to_tell": 6}, "mean_difference": -0.055, "mean_absolute_difference_as_percent_of_the_mean_size": 0.0, "mean_absolute_difference_in_changes_between_members_as_percent_of_their_mean_size": null}}}, {"quantity": "shift of the named atom's line from the free molecule's, in eV", "methods_and_checks": ["Plane-wave PAW DFT in VASP 6.6.1, as the difference of total energies with and without a core hole, corrected on a surface for the hole's periodic images. Each functional takes the same structure, which r²SCAN+rVV10 in our DFT code relaxed, mostly from a learned potential's proposal. Each element's binding energies are tied to one measured line, so the functionals' agreement on their size shows little, and it's their changes between members that test them. The runs have a frozen core, and on our test molecules r²SCAN's 2p shifts of Al, Si, P and S were on average 6 to 7% larger than all-electron PySCF's, by up to 0.6 eV, and some metals' were off by as large a share or more. A small shift whose initial- and final-state parts nearly cancel can be off by a larger one. A member with unlike atoms of an element gives the sort that its note names. Unless the quantity names an element, that atom can be of another element from one member to the next, as the one that binds comes first. Outside metals each face has its own zero, its vacuum level, so a change of binding energy between faces includes that of their potentials, and spectra wouldn't show it as it stands. Members can differ in their site and coverage, and their own records have the known errors."], "members": [{"member": "HCl", "note": "2p3/2 of Cl, bonded to Si of the surface; counted from free HCl's Cl bonded to H", "r²SCAN": -3.38, "HSE06": -3.44, "PBEsol": -3.43}, {"member": "Cl2", "note": "2p3/2 of Cl, bonded to Si of the surface; counted from free Cl2's Cl bonded to Cl", "r²SCAN": -3.95, "HSE06": -3.98, "PBEsol": -3.99}, {"member": "BCl3", "note": "1s of B in BCl2, bonded to 2 Cl, and to Si of the surface; counted from free BCl3's B bonded to 3 Cl; its own record has a doubt; its sort is unchecked against measurements. Its energy was slow to settle, probably as electrons drifted into a level that the hole pulls down, so every functional's value may include some or all of that transfer.", "r²SCAN": -3.9, "HSE06": -3.77, "PBEsol": -3.77}, {"member": "SOCl2", "note": "2p3/2 of Cl, bonded to Si of the surface; counted from free SOCl2's Cl bonded to S; its sort is unchecked against measurements", "r²SCAN": -2.49, "HSE06": -2.58, "PBEsol": -2.55}], "agreement": {"margin": 0.1, "all methods": {"on_each_member's_sign": {"agree": 4, "disagree": 0}, "on_each_pair's_order": {"agree": 5, "disagree": 0, "too_close_to_tell": 1}}, "HSE06 against r²SCAN": {"on_each_member's_sign": {"agree": 4, "disagree": 0}, "on_each_pair's_order": {"agree": 5, "disagree": 0, "too_close_to_tell": 1}, "mean_difference": -0.0125, "mean_absolute_difference_as_percent_of_the_mean_size": 2.3, "mean_absolute_difference_in_changes_between_members_as_percent_of_their_mean_size": 14.1}, "PBEsol against r²SCAN": {"on_each_member's_sign": {"agree": 4, "disagree": 0}, "on_each_pair's_order": {"agree": 5, "disagree": 0, "too_close_to_tell": 1}, "mean_difference": -0.005, "mean_absolute_difference_as_percent_of_the_mean_size": 2.0, "mean_absolute_difference_in_changes_between_members_as_percent_of_their_mean_size": 11.8}}}, {"quantity": "shift from the substrate's own line, of a surface atom that the species has changed, in eV", "methods_and_checks": ["Plane-wave PAW DFT in VASP 6.6.1, as the difference of total energies with and without a core hole, corrected on a surface for the hole's periodic images. Each functional takes the same structure, which r²SCAN+rVV10 in our DFT code relaxed, mostly from a learned potential's proposal. Each element's binding energies are tied to one measured line, so the functionals' agreement on their size shows little, and it's their changes between members that test them. The runs have a frozen core, and on our test molecules r²SCAN's 2p shifts of Al, Si, P and S were on average 6 to 7% larger than all-electron PySCF's, by up to 0.6 eV, and some metals' were off by as large a share or more. A small shift whose initial- and final-state parts nearly cancel can be off by a larger one. A member with unlike atoms of an element gives the sort that its note names. Unless the quantity names an element, that atom can be of another element from one member to the next, as the one that binds comes first. Outside metals each face has its own zero, its vacuum level, so a change of binding energy between faces includes that of their potentials, and spectra wouldn't show it as it stands. Members can differ in their site and coverage, and their own records have the known errors."], "members": [{"member": "HCl", "note": "2p3/2 of surface Si bonded to 3 Si, and to Cl of the species", "r²SCAN": 0.82, "HSE06": 0.83, "PBEsol": 0.76}, {"member": "Cl2", "note": "2p3/2 of surface Si bonded to 3 Si, and to Cl of the species", "r²SCAN": 0.78, "HSE06": 0.79, "PBEsol": 0.71}, {"member": "BCl3", "note": "2p3/2 of surface Si bonded to 3 Si, and to B of the species; its sort is unchecked against measurements", "r²SCAN": 0.12, "HSE06": 0.15, "PBEsol": 0.1}, {"member": "SOCl2", "note": "2p3/2 of surface Si bonded to 3 Si, and to O of the species; its sort is unchecked against measurements", "r²SCAN": 0.86, "HSE06": 0.88, "PBEsol": 0.75}], "agreement": {"margin": 0.1, "all methods": {"on_each_member's_sign": {"agree": 3, "disagree": 0, "too_close_to_tell": 1}, "on_each_pair's_order": {"agree": 3, "disagree": 0, "too_close_to_tell": 3}}, "HSE06 against r²SCAN": {"on_each_member's_sign": {"agree": 4, "disagree": 0}, "on_each_pair's_order": {"agree": 3, "disagree": 0, "too_close_to_tell": 3}, "mean_difference": 0.0175, "mean_absolute_difference_as_percent_of_the_mean_size": 2.7, "mean_absolute_difference_in_changes_between_members_as_percent_of_their_mean_size": 3.1}, "PBEsol against r²SCAN": {"on_each_member's_sign": {"agree": 3, "disagree": 0, "too_close_to_tell": 1}, "on_each_pair's_order": {"agree": 3, "disagree": 0, "too_close_to_tell": 3}, "mean_difference": -0.065, "mean_absolute_difference_as_percent_of_the_mean_size": 10.1, "mean_absolute_difference_in_changes_between_members_as_percent_of_their_mean_size": 12.4}}}]}